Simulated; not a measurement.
{"formula": "ThSnCl6", "space_group": "P-31c", "property": "refractive index and optical absorption", "method": {"name": "r²SCAN+rVV10 by independent particles, moved to HSE06's gap, without excitons, local fields, phonons or spin–orbit coupling", "program": "dft", "known_error": "In our tests on 54 crystals with direct gaps over 1.2 eV, it missed the refractive index measured below the gap by 3% on average, while Abbe numbers were about a quarter too high, and absorption near the edge was often only half the measured."}, "notes": ["The onsets share the error of HSE06's gap. In our tests on 31 oxides and halides of Zn, Cd, Ga, In, Ge, Sn or Sb, HSE06's gap was nearly always narrower than the measured one, by 0.55 eV on average.", "The remaining notes are on the crystal's structure and ground state.", "The gap of a halide in r²SCAN+rVV10 is typically 25 to 35% too narrow, by our tests.", "With spin–orbit coupling a gap in r²SCAN+rVV10 is usually too narrow, so it needn't be nearer the real one than the gap without."], "caution": "Some of these results are doubtful; see the notes after them.", "structure": {"cell": {"a": 6.644, "c": 12.709}, "sites": [["Th", "2c", "1/3", "2/3", 0.25], ["Sn", "2b", 0, 0, 0], ["Cl", "12i", -0.0058, 0.3444, 0.1277]], "relaxed_in": "r²SCAN+rVV10", "starting_structure": "a calculated one, made by putting other elements into a structure from the Materials Project or the Crystallography Open Database and relaxing it with the learned potential PET-OMat"}, "values": {"refractive_index_at_long_wavelengths": 1.94, "electronic_permittivity": 3.78, "refractive_index_at_589_nm": 2.01, "refractive_index_at_589_nm_by_polarisation": {"across c": 2.0, "along c": 2.03}, "birefringence_at_long_wavelengths": 0.019, "birefringence_at_589_nm": 0.025, "abbe_number": 20, "onset_of_direct_absorption_at_1_per_μm_eV": 4.26, "onset_above_band_gap_eV": 0.3, "onset_of_direct_absorption_at_10_per_μm_eV": 4.53, "direct_absorption_at_589_nm_per_μm": 0, "efficiency_of_an_ideal_solar_cell_0.5_μm_thick_by_direct_absorption_percent": 0.0}, "ground_state": {"method": "r²SCAN+rVV10", "program": "dft", "energy_above_hull_meV_per_atom": 75, "magnetic_order": "none"}, "notes_on_the_results": {"notes": ["Every transition is moved up by 0.77 eV, which makes the least direct gap 4.23 eV, as in HSE06. The band gap in HSE06 is 3.96 eV, and without phonons nothing is absorbed between the two.", "The transition across r²SCAN+rVV10's least direct gap, at Γ, is allowed: its Kane energy 2|p|²/m is 1.32 eV, as a mean over polarisations (0.00 across c and 4.0 along c).", "Some polarisation reaches 1 per μm at 4.23 eV, and at 4.40 eV all of them do, a spread of 0.17 eV. By axis, it is first reached at 4.40 eV across c and 4.23 eV along c.", "Up to 11 eV, the mean ε₂, smoothed by 0.1 eV, has peaks of 6.6 at 4.7 eV, 5.5 at 6.5 eV and 4.2 at 10.7 eV.", "Spin–orbit coupling, which is left out, narrows the least direct gap by 0.18 eV, and may move the onsets by as much."]}, "run_times": {"this_property": ["HSE06 single point with band energies (16 atoms, 12 k-points, bands at 4 k-points): 22 s on 16 vCPUs (Intel Xeon).", "r²SCAN+rVV10 single point with independent-particle optics (16 atoms, 48 k-points, 177 bands, k·p interpolation between the k-points): 1.8 min on 4 vCPUs (Intel Xeon).", "r²SCAN+rVV10 single point with independent-particle optics (16 atoms, 48 k-points, 1 k-point for the optics, 60 empty bands): 52 s on 4 vCPUs (Intel Xeon).", "Together these used 17 vCPU-minutes."]}}